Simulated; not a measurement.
{"formula": "KMg4Bi3", "space_group": "P4/mmm", "property": "effective masses", "method": {"name": "r²SCAN+rVV10 without spin–orbit coupling or phonons, as the bare bands' conductivity masses, averaged over each edge's carriers at 300 K", "program": "The DFT code and BoltzTraP2 26.3.1", "known_error": "In our tests on two lead chalcogenides, of whose gaps spin–orbit coupling takes much, masses without it were about four times the measured ones or more."}, "notes": ["A carrier's mass is the harmonic mean over directions.", "The distance to the next band is the least at one k-point, among the states within 0.1 eV of the edge.", "Coordinates of k are in the reciprocal axes of the conventional cell.", "The remaining notes are on the crystal's structure and ground state.", "The ground state's two gaps alone don't show whether spin–orbit coupling has inverted the bands.", "Without spin–orbit coupling, the gap in r²SCAN+rVV10 of a compound of Pb, Bi or Po can be far wider than the real one, as it is in PbTe and Bi₂Te₃.", "With spin–orbit coupling a gap in r²SCAN+rVV10 is usually too narrow, unless the bands are inverted, so it needn't be nearer the real one than the gap without."], "caution": "Some of these results are doubtful; see the notes after them.", "structure": {"cell": {"a": 4.75, "c": 11.156}, "sites": [["K", "1a", 0, 0, 0], ["Mg", "4i", 0, 0.5, 0.3318], ["Bi", "1b", 0, 0, 0.5], ["Bi", "2h", 0.5, 0.5, 0.1837]], "relaxed_in": "r²SCAN+rVV10", "starting_structure": "a calculated one from the Open Quantum Materials Database"}, "values": {"electron_mass_mₑ": 0.41, "electron_masses_by_direction_mₑ": {"in the ab plane": 0.33, "along c": 0.77}, "electron_density_of_states_mass_mₑ": 0.43, "effective_density_of_conduction_states_at_300_K_per_cm3": 7e+18, "conduction_bottom_at": "M", "distance_to_the_next_conduction_band_eV": 0.95, "hole_mass_mₑ": 0.37, "hole_masses_by_direction_mₑ": {"in the ab plane": 1.1, "along c": 0.16}, "hole_density_of_states_mass_mₑ": 1.2, "effective_density_of_valence_states_at_300_K_per_cm3": 3.3e+19, "valence_top_at": "near k = (0.07, 0.07, 0)", "distance_to_the_next_valence_band_eV": 0.19}, "ground_state": {"method": "r²SCAN+rVV10", "program": "dft", "energy_above_hull_meV_per_atom": 0, "magnetic_order": "none"}, "notes_on_the_results": {"notes": ["Spin–orbit coupling, which is left out, takes much of HSE06's gap, so the real masses may be far from these, and even several times lighter.", "Spin–orbit coupling may invert these bands, which would make these masses false."]}, "run_times": {"this_property": ["r²SCAN+rVV10 single point with band energies (8 atoms, 100 k-points, bands at 30 k-points): 15 s on 4 vCPUs (Intel Xeon).", "r²SCAN+rVV10 single point with band energies, 5 runs (8 atoms, 100 k-points): from 12 s (bands at 145 k-points) to 16 s (bands at 320 k-points) on 16 vCPUs (Intel Xeon), summing to 66 s.", "BoltzTraP2, band interpolation and Boltzmann transport (8 atoms, 5 bands, 640 irreducible k-points): 10 s on 4 vCPUs (AMD EPYC).", "Together these used 19 vCPU-minutes."]}}